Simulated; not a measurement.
{"material": "amorphous MgZrO₃ on Ge", "family": "amorphous insulators on silicon, germanium and other cubic channels", "design": {"channel": "Ge", "host": "Mg", "guest": "Zr", "share": 0.5, "nitrogen": 0}, "what": "band alignment of amorphous MgZrO₃ and Ge(001), as the mean of 10 stacks", "method": "A stack is periodic, with two abrupt interfaces on Ge(001), and has no native oxide, interlayer, hydrogen or fixed charge. The insulator has just enough extra anions to take the electrons of the faces' cut bonds. The insulator was melted and quenched between the faces by the learned potential PET-MAD, with every mass set to 25 u, under restraints that keep the channel whole, its back bonds free of anions, the anions apart and the film unpolarised. Then r²SCAN relaxed it for up to about eight steps at one k-point, with the channel's inner planes held, and lined up the two sides by the potentials at their atoms. The insulator's edges are medians over 6 cells of the glass alone, which PET-MAD quenched and r²SCAN relaxed. They are from PBE0 with 1/ε∞ of exact exchange, in one snapshot of PET-MAD's zero-point and 300 K vibrations. The channel's edges are HSE06's at r²SCAN's lattice, with the valence edge raised as spin–orbit coupling raises r²SCAN's. The code is our DFT code, but for the channel's lattice and spin–orbit shift and the glass's ε∞, which are VASP's. The optical permittivity is from r²SCAN in VASP.", "check_against_measurements": {"summary": "This method failed its check, against internal photoemission from one group on 12 channels and photoemission from seven groups on silicon. Between channels, a change in the insulator's conduction edge over the channel's valence edge was 0.68 eV off (root mean square), where 0.5 was allowed and predicting no change gives 0.70. A change of insulator was 0.69 eV off for electrons, against 0.64, and 0.87 for holes, against 0.92. Without silica, both were about twice as far off as predicting no change. Against internal photoemission, the conduction edges of insulators other than silica lay 0.5 eV too low on silicon, on average, and 0.5 eV too high on germanium. Barriers for holes were 0.7 eV too high on average, and Al₂O₃'s and HfO₂'s on silicon 0.9 to 2.3 eV too high. Nine of the alloy channels weren't compared, SiGe among them. The channel's gap, which the barrier for electrons subtracts, is unchecked, as are the density, the permittivity and the bonds.", "properties": {}}, "caveats": ["The potential feels no long-range field, and it sets where the ions near the interface end up, and so the interface's dipole. Melting eight pairs again in r²SCAN moved their mean barriers by up to 0.7 eV, and the standard errors leave that out.", "A stack has a gap if r²SCAN gives it over 0.3 eV at its one k-point. The others are averaged in, and the mean is unsound if they are the majority.", "By our own rule, a cell is partly crystallised if its cations' strongest Bragg peak is over half a perfect crystal's. Glassy ones have 0.15 to 0.4 of it, and some lie between.", "The hybrid's gaps of these glasses can miss those of real films by about 2 eV either way. Silica's is 9.9 eV against a measured 8.9 (Afanas'ev and Stesmans, 2000)."], "percent_of_stacks_with_a_gap": 100.0, "channel_gap_ev": 0.618, "values": {"electron_barrier_ev": 2.514, "hole_barrier_ev": 2.831, "insulator_gap_ev": 5.963, "density_g_cm3": 4.395, "optical_permittivity": 3.787}, "standard_errors_of_sampling": {"electron_barrier_ev": 0.108, "hole_barrier_ev": 0.09, "insulator_gap_ev": 0.078, "density_g_cm3": 0.044, "optical_permittivity": 0.039}, "standard_deviation_between_stacks_ev": 0.25, "with_the_glass_edges_from": {"r2scan": {"electron_barrier_ev": 2.039, "hole_barrier_ev": 1.718}, "hse06": {"electron_barrier_ev": 2.348, "hole_barrier_ev": 2.476}, "dielectric_dependent_pbe0_at_rest": {"electron_barrier_ev": 2.753, "hole_barrier_ev": 2.951}}, "partly_crystallised_but_counted_with_the_rest": {"stacks": "0 of 10", "cells_of_the_glass": "0 of 6"}, "definitions": "The barrier for holes is the channel's valence edge less the insulator's, and that for electrons is the insulator's conduction edge less the channel's. By our own rule, the glass's valence edge passes over one filled level for every 20 anions, which in oxides usually puts it 0.2 to 0.7 eV under the highest, and with nitrogen can put it further. Its conduction edge passes over up to as many empty levels that are spread over fewer than ten atoms.", "run_times": ["r²SCAN and HSE06 on the channel's crystal in our DFT code (8 atoms): 44 s on 16 vCPUs (Intel Xeon).", "melt, quench and vibrations of the glass with PET-MAD, 6 runs (110 atoms): 1,913 to 2,056 s each on 4 vCPUs (AMD EPYC).", "r²SCAN relaxation of the glass in our DFT code, 6 runs (110 atoms): 125 to 583 s each on 16 vCPUs (AMD EPYC).", "levels of the glass in our DFT code, once with HSE06 and twice with dielectric-dependent PBE0, 6 runs (110 atoms): 225 to 669 s each on 16 vCPUs (AMD EPYC).", "melt and quench of the insulator on the channel with PET-MAD, 10 runs (239 atoms): 632 to 1,253 s each on 16 vCPUs (AMD EPYC, Intel Xeon).", "r²SCAN relaxation of the stack in our DFT code, 10 runs (239 atoms): 244 to 863 s each on 16 vCPUs (AMD EPYC, Intel Xeon)."]}